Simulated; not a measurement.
{"material": "Fm-3m Au(110) on I4/mcm Cr₅B₃(112)", "family": "joints between two conductors", "design": {"substrate": "Cr5B3", "film": "Au", "fit": 1}, "method": "One abrupt interface between two stoichiometric slabs in vacuum, at 0 K, with the film strained to the substrate. Indices are on the axes of each space group's standard setting. Each crystal was relaxed beforehand in r²SCAN+rVV10 in VASP. The learned potential PET-MAD ranked its faces and endings, and with D3 chose the arrangement, and but for magnetic metals and some other magnets set the film's thinning and inner displacements and each slab's far face, which DFT holds as they are. r²SCAN+rVV10 in our DFT code (PAW, 480 eV, dipole correction) relaxed up to 6 Å on each side of the interface, and the same atoms of each slab alone, for up to three pairs of endings. The values are those of the pair with the highest work of separation less the cost of its two cuts, which is the potential's less what the bare slabs gain in DFT.", "check_against_measurements": {"summary": "The works were compared with published values for 30 pairs. The 6 pairs of solid elements, whose values rest on estimated surface energies, were 0.27 J/m² off (root mean square), but the 24 of a metal on a carbide, nitride or boride, mostly measured as liquid drops and then raised by 28% (the median by which the solid metals' calculated surface energies exceed their liquids' measured surface tensions), were 1.3 J/m² too high on average, and their differences hardly beat predicting none (1.15 against 1.26 J/m²). The work functions of 41 faces, nearly all of elements, were 0.31 eV off, and 0.11 eV too low on average. Works between other compounds, and the distance, are unchecked. About a fifth of the library was added after this comparison: most of its magnets, ordered alloys and semimetals, every crystal of over 24 atoms, and those with Pr, Nd or a noble gas.", "properties": {"work of separation": {"bar": "missed, with an error in a change of 1.18 J/m², against a bar of 0.45 and 1.44 for predicting no change", "least_change_taken_as_resolved": "1.45 J/m²"}, "contact potential": {"bar": "missed, with an error in a change of 0.41 eV, against a bar of 0.30 and 0.82 for predicting no change", "least_change_taken_as_resolved": "0.45 eV"}}}, "warnings": ["Nothing tests how far the two crystals would react in time, or whether this interface could be grown. Other faces, endings or oxygen contents can give very different values."], "caution": "Some of these results are doubtful; see the notes after them.", "substrate": {"formula": "Cr5B3", "space_group": "I4/mcm", "lattice_lengths_A": [5.404, 5.404, 9.836], "face": "(112)", "cells_in_the_ending": 1, "outer_planes_before_relaxing": "Cr₂B, Cr at 0.4 Å, Cr₂ at 0.8 Å, Cr₃ at 1.3 Å", "on_the_relaxed_bare_face": "each element's outermost atom lies at a depth of 0.0 Å for B and 0.4 Å for Cr", "bare_work_function_eV": 5.02}, "film": {"formula": "Au", "space_group": "Fm-3m", "lattice_lengths_A": [4.112, 4.112, 4.112], "face": "(110)", "cells_in_the_ending": 1, "outer_planes_before_relaxing": "Au, Au at 1.5 Å, Au at 2.9 Å", "note": "The lattice lengths are the unstrained crystal's, and the bare levels the strained film's.", "bare_work_function_eV": 5.03}, "fit": "8 cells of Au(110) on 2 of Cr₅B₃(112), with [1-12] along [1-31], in 95.2 Å² and 192 atoms; the film is strained by +2.5% and −2.8% in the plane and +0.6% along its normal", "values": {"work_of_separation_J_per_m2": 3.48, "shortest_distance_across_A": 2.13, "contact_potential_eV": 0.01}, "standard_errors": {}, "definitions": {"work_of_separation_J_per_m2": "The energy to part the interface into two relaxed slabs, with the film still strained.", "shortest_distance_across_A": "The shortest distance between an atom of the substrate and one of the film.", "contact_potential_eV": "The film's work function less the substrate's, on the bare faces that join."}, "search": ["the learned potential PET-MAD, with D3's dispersion, relaxed 30 placings of 3 pairs of endings, and has a work of separation of 3.36 J/m² for this one", "Cr₅B₃ ends, before relaxing and in one cell of its face, in Cr₂B, Cr at 0.4 Å, Cr₂ at 0.8 Å, Cr₃ at 1.3 Å"], "other_endings": ["in the same DFT with Cr₅B₃ ending in Cr₂, Cr₃ at 0.6 Å, B at 0.8 Å, CrB₄ at 1.5 Å, which ranks 0.11 J/m² behind: contact potential +1.08 eV and work of separation 3.42 J/m², with a bare work function of 3.96 eV for Cr₅B₃ and Au–B nearest across (its joined cell's furthest atom, of Au, moved 1.92 Å; less sure, for a rearranged joined cell)", "in the same DFT with Cr₅B₃ ending in CrB₄, Cr at 0.3 Å, Cr₂B at 1.0 Å, Cr at 1.3 Å, which ranks 0.74 J/m² behind: contact potential −0.19 eV and work of separation 2.73 J/m², with a bare work function of 5.23 eV for Cr₅B₃ and Au–B nearest across (its joined cell's furthest atom, of Au, moved 0.72 Å)"], "bonding": "shortest distance across 2.13 Å (Au–B, the film's atom first); contacts within 1.17 times their covalent radii and 0.7 Å of both atoms' shortest: Au–B 3.2 per nm² at 2.13–2.39 Å, Au–Cr 33.6 per nm² at 2.55–3.20 Å", "structure": {"cell_A": [[6.228, 7.643, 0.0], [-6.228, 7.643, 0.0], [0.0, 0.0, 38.4]], "symbols": "Cr B B B B Cr B Cr Cr Cr Cr Cr Cr Cr Cr B Cr B B B B Cr B Cr Cr Cr Cr Cr Cr Cr Cr B Cr B B B B Cr B Cr Cr Cr Cr Cr Cr Cr Cr B Cr B B B B Cr B Cr Cr Cr Cr Cr Cr Cr Cr B Cr B B B B Cr B Cr Cr Cr Cr Cr Cr Cr Cr B Cr B B B B Cr B Cr Cr Cr Cr Cr Cr Cr Cr B Cr B B B B Cr B Cr Cr Cr Cr Cr Cr Cr Cr B Cr B B B B Cr B Cr Cr Cr Cr Cr Cr Cr Cr B Au Au Au Au Au Au Au Au Au Au Au Au Au Au Au Au Au Au Au Au Au Au Au Au Au Au Au Au Au Au Au Au Au Au Au Au Au Au Au Au Au Au Au Au Au Au Au Au Au Au Au Au Au Au Au Au Au Au Au Au Au Au Au Au", "substrate_atoms": 128, "positions_from_the_learned_potential_A": [[-3.87, 9.56, 7.8], [-5.04, 7.74, 7.94], [1.19, 3.73, 7.94], [-1.96, 8.72, 7.7], [-1.96, 10.39, 7.7], [0.01, 9.56, 7.99], [-1.42, 13.38, 8.42], [3.17, 7.07, 8.55], [3.17, 4.39, 8.55], [0.84, 5.73, 8.78], [-0.74, 11.5, 9.03], [-0.74, 7.61, 9.03], [-2.29, 9.55, 9.68], [-4.66, 8.27, 9.94], [1.57, 3.2, 9.93], [-0.18, 9.55, 10.04], [4.67, 5.73, 10.57], [-2.71, 11.48, 10.69], [-2.71, 7.63, 10.69], [0.38, 4.83, 10.68], [0.38, 6.63, 10.68], [2.34, 5.73, 10.85], [0.92, 1.91, 11.46], [-0.77, 10.89, 11.57], [-0.76, 8.22, 11.57], [-3.15, 9.55, 11.82], [-4.69, 7.64, 12.23], [1.54, 3.83, 12.23], [0.03, 5.73, 12.62], [-2.38, 12.06, 12.84], [3.85, 7.04, 12.84], [2.16, 5.73, 13.01], [0.77, 1.91, 13.57], [-0.4, 7.64, 13.72], [-0.4, 11.46, 13.72], [-3.52, 8.65, 13.72], [-3.52, 10.46, 13.72], [-1.58, 9.56, 13.86], [3.25, 5.73, 14.43], [1.56, 7.04, 14.6], [1.56, 4.42, 14.61], [-0.85, 13.37, 14.82], [-2.35, 11.47, 15.22], [-2.35, 7.64, 15.22], [-3.89, 9.55, 15.63], [-0.05, 8.25, 15.87], [-0.05, 10.85, 15.87], [-1.74, 9.56, 16.01], [3.08, 5.73, 16.58], [1.9, 3.84, 16.74], [-4.32, 7.63, 16.72], [-1.2, 12.47, 16.75], [5.04, 6.62, 16.75], [0.72, 5.74, 16.92], [-0.68, 9.55, 17.52], [-2.38, 10.88, 17.53], [-2.38, 8.24, 17.53], [1.51, 1.91, 17.72], [-6.17, 7.64, 18.24], [0.08, 3.82, 18.24], [-1.53, 13.36, 18.63], [2.24, 4.44, 18.84], [2.3, 6.93, 18.7], [0.54, 5.77, 19.13], [2.36, 9.56, 7.8], [1.19, 7.74, 7.94], [1.19, 11.37, 7.94], [4.27, 8.72, 7.7], [-1.96, 2.75, 7.7], [0.01, 1.91, 7.99], [-1.42, 5.73, 8.42], [-3.05, 7.07, 8.55], [-3.05, 4.39, 8.55], [0.84, 13.38, 8.78], [-0.74, 3.86, 9.03], [5.49, 7.61, 9.03], [3.94, 9.55, 9.68], [1.57, 8.27, 9.94], [1.57, 10.84, 9.93], [-0.18, 1.91, 10.04], [-1.56, 5.73, 10.57], [-2.71, 3.83, 10.69], [3.52, 7.63, 10.69], [0.38, 12.47, 10.68], [0.38, 14.28, 10.68], [-3.88, 5.73, 10.85], [0.92, 9.55, 11.46], [-0.77, 3.25, 11.57], [5.46, 8.22, 11.57], [3.08, 9.55, 11.82], [1.54, 7.64, 12.23], [1.54, 11.47, 12.23], [0.03, 13.38, 12.62], [-2.38, 4.42, 12.84], [-2.38, 7.04, 12.84], [-4.07, 5.73, 13.01], [0.77, 9.55, 13.57], [5.83, 7.64, 13.72], [-0.4, 3.82, 13.72], [2.71, 8.65, 13.72], [2.71, 10.46, 13.72], [4.65, 9.55, 13.87], [-2.97, 5.73, 14.42], [-4.66, 7.04, 14.6], [1.57, 12.06, 14.6], [-0.85, 5.73, 14.82], [-2.35, 3.82, 15.22], [3.88, 7.64, 15.22], [2.33, 9.56, 15.65], [-0.04, 0.61, 15.87], [-0.05, 3.21, 15.88], [4.49, 9.55, 16.01], [-3.14, 5.73, 16.56], [1.91, 11.47, 16.72], [1.9, 7.64, 16.71], [-1.2, 4.83, 16.76], [-1.2, 6.64, 16.75], [0.74, 13.37, 16.86], [-0.67, 1.91, 17.53], [-2.36, 3.24, 17.54], [3.88, 8.2, 17.52], [1.47, 9.55, 17.8], [0.06, 7.65, 18.24], [0.04, 11.44, 18.24], [-1.67, 5.76, 18.62], [2.39, 12.19, 18.72], [-3.94, 7.01, 18.8], [0.6, 13.32, 18.98], [1.49, 3.78, 30.7], [-2.4, 10.46, 29.42], [1.49, 3.78, 27.84], [-2.4, 10.47, 26.41], [1.52, 3.78, 24.94], [-2.44, 10.43, 23.54], [1.82, 3.74, 21.89], [-1.9, 10.95, 20.09], [4.61, 7.6, 30.7], [0.71, 14.29, 29.42], [4.6, 7.6, 27.84], [0.71, 14.29, 26.41], [4.58, 7.7, 24.91], [0.71, 14.32, 23.52], [4.49, 8.05, 22.03], [0.31, 14.44, 20.78], [0.71, 6.64, 30.7], [3.05, 5.69, 29.42], [0.71, 6.65, 27.84], [3.05, 5.69, 26.41], [0.67, 6.69, 24.87], [2.97, 5.8, 23.55], [0.87, 7.36, 20.85], [3.26, 5.93, 20.84], [3.83, 10.47, 30.7], [-0.07, 1.87, 29.42], [3.82, 10.47, 27.84], [-0.07, 1.87, 26.41], [3.81, 10.46, 24.91], [0.06, 1.97, 23.36], [-2.48, 3.1, 22.06], [0.68, 1.92, 20.14], [-0.07, 9.51, 30.7], [2.27, 8.55, 29.42], [-0.07, 9.51, 27.84], [2.27, 8.56, 26.41], [-0.09, 9.47, 24.95], [2.1, 8.57, 23.28], [-0.35, 9.42, 22.1], [3.23, 9.32, 19.78], [-3.18, 5.69, 30.7], [-0.85, 4.73, 29.42], [-3.18, 5.69, 27.84], [-0.85, 4.74, 26.41], [-3.16, 5.66, 24.88], [-0.72, 4.72, 23.46], [-3.11, 5.68, 21.04], [-0.52, 4.56, 20.7], [-0.84, 12.38, 30.7], [1.49, 11.42, 29.42], [-0.85, 12.38, 27.84], [1.49, 11.42, 26.41], [-0.85, 12.39, 25.02], [1.45, 11.45, 23.48], [-0.88, 12.39, 22.25], [1.15, 11.1, 20.64], [-3.96, 8.56, 30.7], [-1.62, 7.6, 29.42], [-3.96, 8.56, 27.84], [-1.63, 7.6, 26.41], [-3.93, 8.51, 24.94], [-1.64, 7.3, 23.24], [-3.85, 8.42, 22.02], [-1.83, 8.08, 20.12]], "relaxed_positions_A": [[-3.87, 9.56, 7.8], [-5.04, 7.74, 7.94], [1.19, 3.73, 7.94], [-1.96, 8.72, 7.7], [-1.96, 10.39, 7.7], [0.01, 9.56, 7.99], [-1.42, 13.38, 8.42], [3.17, 7.07, 8.55], [3.17, 4.39, 8.55], [0.84, 5.73, 8.78], [-0.74, 11.5, 9.03], [-0.74, 7.61, 9.03], [-2.29, 9.55, 9.68], [-4.66, 8.27, 9.94], [1.57, 3.2, 9.93], [-0.18, 9.55, 10.04], [4.67, 5.73, 10.57], [-2.71, 11.48, 10.69], [-2.71, 7.63, 10.69], [0.38, 4.83, 10.68], [0.38, 6.63, 10.68], [2.34, 5.73, 10.85], [0.92, 1.91, 11.46], [-0.77, 10.89, 11.57], [-0.76, 8.22, 11.57], [-3.15, 9.55, 11.82], [-4.69, 7.64, 12.23], [1.54, 3.83, 12.23], [0.03, 5.73, 12.62], [-2.38, 12.06, 12.84], [3.85, 7.04, 12.84], [2.16, 5.73, 13.01], [0.77, 1.91, 13.57], [-0.4, 7.64, 13.72], [-0.4, 11.46, 13.72], [-3.52, 8.65, 13.72], [-3.52, 10.46, 13.72], [-1.58, 9.55, 13.88], [3.26, 5.73, 14.43], [1.58, 7.04, 14.61], [1.57, 4.43, 14.62], [-0.84, 13.37, 14.83], [-2.33, 11.47, 15.21], [-2.33, 7.64, 15.22], [-3.86, 9.56, 15.62], [-0.05, 8.25, 15.88], [-0.05, 10.86, 15.88], [-1.73, 9.56, 16.04], [3.1, 5.73, 16.58], [1.9, 3.84, 16.77], [-4.32, 7.63, 16.75], [-1.17, 12.47, 16.76], [5.07, 6.63, 16.76], [0.73, 5.73, 16.93], [-0.68, 9.56, 17.57], [-2.37, 10.9, 17.53], [-2.36, 8.23, 17.54], [1.47, 1.92, 17.73], [-6.18, 7.66, 18.28], [0.08, 3.81, 18.28], [-1.55, 13.36, 18.63], [2.28, 4.46, 18.87], [2.32, 6.93, 18.7], [0.54, 5.76, 19.15], [2.36, 9.56, 7.8], [1.19, 7.74, 7.94], [1.19, 11.37, 7.94], [4.27, 8.72, 7.7], [-1.96, 2.75, 7.7], [0.01, 1.91, 7.99], [-1.42, 5.73, 8.42], [-3.05, 7.07, 8.55], [-3.05, 4.39, 8.55], [0.84, 13.38, 8.78], [-0.74, 3.86, 9.03], [5.49, 7.61, 9.03], [3.94, 9.55, 9.68], [1.57, 8.27, 9.94], [1.57, 10.84, 9.93], [-0.18, 1.91, 10.04], [-1.56, 5.73, 10.57], [-2.71, 3.83, 10.69], [3.52, 7.63, 10.69], [0.38, 12.47, 10.68], [0.38, 14.28, 10.68], [-3.88, 5.73, 10.85], [0.92, 9.55, 11.46], [-0.77, 3.25, 11.57], [5.46, 8.22, 11.57], [3.08, 9.55, 11.82], [1.54, 7.64, 12.23], [1.54, 11.47, 12.23], [0.03, 13.38, 12.62], [-2.38, 4.42, 12.84], [-2.38, 7.04, 12.84], [-4.07, 5.73, 13.01], [0.77, 9.55, 13.57], [5.83, 7.64, 13.72], [-0.4, 3.82, 13.72], [2.71, 8.65, 13.72], [2.71, 10.46, 13.72], [4.65, 9.55, 13.88], [-2.96, 5.73, 14.43], [-4.65, 7.04, 14.61], [1.58, 12.07, 14.61], [-0.83, 5.73, 14.85], [-2.34, 3.83, 15.23], [3.9, 7.64, 15.21], [2.35, 9.55, 15.64], [-0.04, 0.61, 15.87], [-0.05, 3.22, 15.88], [4.5, 9.56, 16.04], [-3.12, 5.74, 16.57], [1.91, 11.47, 16.74], [1.91, 7.64, 16.72], [-1.17, 4.83, 16.8], [-1.17, 6.64, 16.78], [0.74, 13.37, 16.89], [-0.68, 1.91, 17.58], [-2.35, 3.24, 17.55], [3.9, 8.19, 17.51], [1.45, 9.56, 17.82], [0.05, 7.66, 18.28], [0.05, 11.44, 18.28], [-1.67, 5.77, 18.64], [2.37, 12.19, 18.75], [-3.9, 6.97, 18.81], [0.58, 13.33, 19.01], [1.51, 3.79, 30.66], [-2.39, 10.47, 29.38], [1.5, 3.79, 27.8], [-2.39, 10.48, 26.37], [1.52, 3.81, 24.93], [-2.44, 10.5, 23.55], [1.86, 3.76, 21.83], [-1.9, 10.91, 20.11], [4.62, 7.61, 30.66], [0.73, 14.29, 29.38], [4.62, 7.61, 27.8], [0.72, 14.3, 26.37], [4.6, 7.7, 24.87], [0.72, 14.34, 23.54], [4.55, 8.07, 21.98], [0.45, 14.44, 20.83], [0.73, 6.65, 30.66], [3.06, 5.7, 29.38], [0.72, 6.65, 27.8], [3.06, 5.7, 26.37], [0.68, 6.71, 24.85], [2.99, 5.81, 23.54], [0.91, 7.38, 20.88], [3.32, 5.95, 20.85], [3.84, 10.47, 30.66], [-0.05, 1.88, 29.38], [3.84, 10.48, 27.8], [-0.05, 1.88, 26.37], [3.81, 10.45, 24.9], [0.09, 1.98, 23.36], [-2.47, 3.08, 22.07], [0.64, 1.93, 20.18], [-0.05, 9.52, 30.66], [2.28, 8.56, 29.38], [-0.05, 9.52, 27.8], [2.28, 8.57, 26.37], [-0.08, 9.47, 24.92], [2.12, 8.56, 23.25], [-0.41, 9.39, 22.14], [3.25, 9.29, 19.78], [-3.16, 5.7, 30.66], [-0.83, 4.74, 29.38], [-3.17, 5.7, 27.8], [-0.83, 4.74, 26.37], [-3.16, 5.65, 24.88], [-0.7, 4.7, 23.48], [-3.09, 5.67, 21.08], [-0.53, 4.56, 20.73], [-0.83, 12.39, 30.66], [1.5, 11.43, 29.38], [-0.83, 12.39, 27.8], [1.5, 11.43, 26.37], [-0.84, 12.41, 24.97], [1.47, 11.43, 23.47], [-0.81, 12.37, 22.19], [1.18, 10.96, 20.65], [-3.94, 8.56, 30.66], [-1.61, 7.61, 29.38], [-3.95, 8.56, 27.8], [-1.61, 7.61, 26.37], [-3.9, 8.53, 24.93], [-1.65, 7.24, 23.22], [-3.81, 8.49, 22.05], [-1.84, 8.08, 20.14]], "largest_force_eV_per_A": 0.075}, "notes_on_the_results": {"warnings": ["The joined cell has rearranged, moving an atom of Au in Au by 1.4 Å, and another search could end elsewhere."]}, "run_times": ["structure search with the learned potential PET-MAD and D3 (192 atoms): 536 s on 16 vCPUs (AMD EPYC).", "r²SCAN+rVV10 relaxation of a slab in our DFT code, 7 runs (64 to 192 atoms): 48 to 681 s each on 16 vCPUs (Intel Xeon).", "r²SCAN+rVV10 single point of a slab in our DFT code, 7 runs (64 to 192 atoms): 119 to 1,657 s each on 16 vCPUs (Intel Xeon)."]}